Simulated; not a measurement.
{"property": "formation energy and charge levels of a defect in a 2D semiconductor or insulator", "host": "monolayer MoTe₂ (2H)", "formula": "MoTe2", "defect": "Re on a site of Mo beside a vacancy on a site of Te", "symbol": "Re_Mo–v_Te", "series": ["Atoms on a site of Mo, beside a vacancy on a site of Te, in monolayer MoTe₂, with what is put in changing", "Monolayers with Re on the site of a cation beside a vacancy on the site of an anion, with the host changing"], "method": "Plane-wave PAW DFT in our DFT code, on a free-standing monolayer that repeats only in its plane, with no symmetry and no vibrations. r²SCAN+rVV10 made 91 rough relaxations in a cell of 36 sites at one k-point, from different sites, remade bonds, random moves and net spins, and from the lowest neutral shapes among 120 relaxations in the learned potential PET-MAD and in another. r²SCAN+rVV10 relaxed the lowest few at each charge in the main cell of 108 sites at Γ, and HSE06, which has no dispersion here, relaxed the lowest few of those, and each charge's shape at the next. r²SCAN+rVV10 also tried HSE06's lowest. rev-vdW-DF2 relaxed only r²SCAN+rVV10's lowest, or failing that HSE06's. Each of these three functionals has its own lattice, which is held. Forces were brought under 0.025 eV/Å. The charges from −2 to +2 were tried. The screened hybrid is a single point on HSE06's structure. It is r²SCAN with a share of exact exchange that follows the sheet's calculated screening, from 5% at short range to 100% at long range. Spin–orbit coupling is only in the values that name it, which are single points with any moment along the normal. Each listed charge's lowest state in the main cell was tested by our DFT code's search for lower electronic states. A charged cell is corrected to a lone defect by our own form of the dielectric-slab correction (after Komsa and others, Phys. Rev. X 4, 031044), with r²SCAN+rVV10's static polarisabilities and the far atoms' potentials.", "lab_check_and_known_error": "This kind missed its lab check for levels, sites and ionisation energies, and passed it for the type of doping. The levels were measured by tunnelling in Mo and W dichalcogenides on substrates, while these sheets are free, and are themselves uncertain by 0.1 to 0.35 eV. With spin–orbit shifts added, HSE06's one-electron levels missed 21 measured depths by 0.30 eV on average (14% of the gap, against a mark of 10%), mostly by being shallower, and ordered 87% of clearly different pairs rightly. Its charge transition levels missed 12 by 0.29 eV (15%), the screened hybrid's by 0.27 (14%), and both ordered only 55% rightly. HSE06 had the measured type of doping in 24 of 26 cases, and the site, shape or spin in 10 of 14, some of them measured on thicker crystals, and two hosts' ionisation energies missed by 3% on average. Before doubtful measurements were set aside those were 25 of 29, 10 of 15 and, for three hosts, 6%. No formation energy was checked against a measurement. In r²SCAN+rVV10, and mostly in Mo and W dichalcogenides, a cell about twice as large moved formation energies and levels by 0.02 eV on average (under 1% of the mean energy or gap), though a shallow carrier's can move by 0.2. In that functional VASP repeated 49 formation energies to 0.02 eV on average (0.7% of their mean size), and 99 levels to under 0.01 eV (0.3% of the gap). In 59 cases from across this kind, a search with three times the starts found an HSE06 state that was over 0.1 eV lower (4% of a typical gap) at 10 of 195 charges, by up to 0.85 eV, though at none in a Mo or W dichalcogenide.", "definitions": "A defect counts as named while its guests stay near their sites and no other atom leaves its own by most of a bond. Other defects of the same atoms, such as swaps, weren't searched in full. Charge transition levels are thermodynamic, between the lowest shapes and spins found at each charge, and include the weakly screened energy of charging a sheet in vacuum. Of the band gaps, only the screened hybrid's and G₀W₀'s have that energy too, so a level just beyond another method's edge (a negative depth) can be inside a free sheet's gap. The screened hybrid's depths can be a few tenths of an eV too large, as its gap is mostly wider than G₀W₀'s and lacks spin–orbit coupling. A substrate or a dielectric would narrow the gap, and make donors and acceptors shallower. A carrier spreads over the cell if its mean weight on the outer half of the atoms is over 60% of that on all. A charge that is only such a carrier isn't counted, and a method that doesn't hold a charge has no value for its levels. A defect that is positive at mid-gap acts as a donor, and one that is negative as an acceptor, while a neutral one may still be a deep trap. There two charges are given where a level lies within 0.1 eV, and a neutral defect's spread carrier counts as given up. The screening length is 2π times the in-plane polarisability. One-electron levels are Kohn–Sham eigenvalues above that method's valence band, aligned by the far atoms with no charge correction. They're among the ten bands on either side of the last filled one, less those that spread over the cell. Without spin or spin–orbit coupling each holds two electrons. HSE06's solid reservoirs have r²SCAN+rVV10's cells, which are scaled to its own minimum unless they hold layers, chains or molecules. In a limit that is rich in one of the host's elements, the monolayer sets the other's, and no further compound is considered. A method in which the monolayer is unstable against its elements has no such limits. Heights count from the bent sheet, and nearest atoms are in Å from the defect's middle, with z along the normal. Moments are Hirshfeld's. A small v is a vacancy.", "notes": ["HSE06 suits metals poorly, so its formation energies that rest on metallic Re are less sure, though the levels don't rest on that. In HSE06, r²SCAN+rVV10 and rev-vdW-DF2 that metal has a cohesion of about 6.8, 8.0 and 8.1 eV an atom.", "Re_Mo–v_Te(0) has opposed moments in HSE06, which favours them, so it may be a broken-symmetry stand-in for the true spin state. Its largest moment is 0.9 μB there, and 0.7 in r²SCAN+rVV10.", "Re_Mo–v_Te(-1) has another spin within 0.05 eV in HSE06, so its spin is undecided.", "In r²SCAN+rVV10 the level to the charge +2 lies well inside the valence band, and isn't listed.", "In HSE06 the level to the charge -2 lies well inside the conduction band, and isn't listed."], "host_values": {"lattice_constants_Å": {"HSE06": [3.512], "r²SCAN+rVV10": [3.54], "rev-vdW-DF2": [3.538]}, "bonds_in_HSE06_Å": {"Mo–Te": [2.7]}, "band_gap_eV": {"HSE06": 1.57, "screened hybrid": 1.9, "r²SCAN+rVV10": 1.17, "rev-vdW-DF2": 1.11, "r²SCAN+rVV10 with spin–orbit coupling": 1.04, "G₀W₀ from r²SCAN, on HSE06's structure": 1.67}, "valence_band_from_the_vacuum_eV": {"HSE06": -5.22, "screened hybrid": -5.4, "r²SCAN+rVV10": -5.08, "rev-vdW-DF2": -5.08, "r²SCAN+rVV10 with spin–orbit coupling": -4.95}, "static_screening_length_in_r²SCAN+rVV10_Å": 67.6, "carriers_trapped_by_the_perfect_sheet": {"about": "In the same cells and methods, the sheet with no defect was searched for a pair of holes or of electrons that traps itself, from joined atoms and broken bonds, and in HSE06 for a single carrier, from a few distortions. A positive depth means that they are lower trapped than in the band, and a negative one that the state is metastable. No barrier to trapping was calculated, and none of this was checked against a measurement.", "states": [{"carriers": "an electron", "structure_in_HSE06": "No bond is made or broken. The largest moment is 0.78 μB, on Mo.", "transition": "(0/-1)", "below_the_conduction_band_eV": {"HSE06": -0.06, "screened hybrid": 0.02}}, {"carriers": "two electrons", "structure_in_HSE06": "No bond is made or broken. The largest moment is 0.80 μB, on Mo.", "transition": "(0/-2)", "below_the_conduction_band_eV": {"HSE06": -0.33, "screened hybrid": -0.24}}]}, "formation_energy_eV_per_formula_unit": {"HSE06": -1.0, "r²SCAN+rVV10": -0.66, "rev-vdW-DF2": -0.53}}, "formation_energy_when_neutral_eV": {"from hcp Re, bcc Mo and solid Te (P3_121)": {"HSE06": 3.48, "r²SCAN+rVV10": 3.62, "rev-vdW-DF2": 3.48}, "on the two limits": "They are lower bounds, since a guest's own compounds with the host's elements may form first, which can raise them by several eV.", "Mo-rich, with Re from hcp Re": {"HSE06": 2.98, "r²SCAN+rVV10": 3.29, "rev-vdW-DF2": 3.22}, "Te-rich, with Re from hcp Re": {"HSE06": 2.48, "r²SCAN+rVV10": 2.96, "rev-vdW-DF2": 2.95}}, "energy_to_part_it_into_its_two_neutral_defects_eV": {"HSE06": 0.51, "r²SCAN+rVV10": 0.46, "rev-vdW-DF2": 0.43}, "charge_with_the_Fermi_level_at_mid_gap": {"HSE06": "0", "screened hybrid": "0", "r²SCAN+rVV10": "0", "rev-vdW-DF2": "0"}, "charges_stable_within_the_gap": {"HSE06": [1, 0, -1], "screened hybrid": [1, 0, -1]}, "charge_transition_levels": [{"transition": "(+1/0)", "from_the_vacuum_eV": {"HSE06": -4.91, "screened hybrid": -4.85, "r²SCAN+rVV10": -4.87, "rev-vdW-DF2": -4.79, "r²SCAN+rVV10 with spin–orbit coupling": -4.84}, "above_the_valence_band_eV": {"HSE06": 0.3, "screened hybrid": 0.55, "r²SCAN+rVV10": 0.2, "rev-vdW-DF2": 0.29, "r²SCAN+rVV10 with spin–orbit coupling": 0.1}, "below_the_conduction_band_eV": {"HSE06": 1.27, "screened hybrid": 1.35, "r²SCAN+rVV10": 0.97, "rev-vdW-DF2": 0.82, "r²SCAN+rVV10 with spin–orbit coupling": 0.93}}, {"transition": "(0/-1)", "from_the_vacuum_eV": {"HSE06": -4.11, "screened hybrid": -4.04, "r²SCAN+rVV10": -4.08, "rev-vdW-DF2": -3.99, "r²SCAN+rVV10 with spin–orbit coupling": -4.06}, "above_the_valence_band_eV": {"HSE06": 1.11, "screened hybrid": 1.36, "r²SCAN+rVV10": 1.0, "rev-vdW-DF2": 1.09, "r²SCAN+rVV10 with spin–orbit coupling": 0.89}, "below_the_conduction_band_eV": {"HSE06": 0.46, "screened hybrid": 0.55, "r²SCAN+rVV10": 0.18, "rev-vdW-DF2": 0.02, "r²SCAN+rVV10 with spin–orbit coupling": 0.15}}], "agreement_of_the_methods": "HSE06, r²SCAN+rVV10 and rev-vdW-DF2 agree on the sign of the formation energy from the elements, and span 0.14 eV, or 4% of the largest. HSE06, screened hybrid, r²SCAN+rVV10 and rev-vdW-DF2 agree on its charge at mid-gap. From the vacuum, the 4 functionals' (+1/0) levels span 0.12 eV, or 8% of HSE06's gap. From the vacuum, the 4 functionals' (0/-1) levels span 0.12 eV, or 8% of HSE06's gap.", "states": [{"charge": 1, "method": "HSE06", "net_spin_μB": 0, "structure": "One Re lies 0.09 Å along the normal and 0.17 Å sideways from a site of Mo, with 5 Te at 2.64, 2.67 (×2) and 2.69 (×2) Å and 6 Mo at 3.19 (×2), 3.45 (×2) and 3.61 (×2) Å. A site of Te is empty, and around it Mo–Mo is 3.24 Å, against 3.51 Å in the perfect sheet. The two sites are 2.71 Å apart.", "Bader_charges_e": ["Re +0.00"], "one_electron_levels_in_the_gap_eV": {"HSE06": ["1.03: empty, 44% on Mo, 29% on Re, 27% on Te", "1.18: empty, 65% on Mo, 29% on Te, 6% on Re"], "r²SCAN+rVV10 with spin–orbit coupling": ["0.54 (×2): empty", "0.67 (×2): empty"]}, "charge_correction_eV": 0.64, "nearest_atoms": ["Re 0.00 -0.93 -0.17", "Te -1.66 -1.96 1.68", "Te 1.66 -1.96 1.68", "Te 0.00 0.92 -2.05", "Te -1.71 -2.09 -1.86", "Te 1.71 -2.10 -1.86", "Mo 1.62 1.82 -0.14", "Mo -1.62 1.82 -0.14", "Te -1.70 3.82 1.70", "Te 1.70 3.82 1.69", "Te 3.38 0.93 1.71", "Te -3.38 0.93 1.71", "Mo 3.45 -1.06 -0.09", "Mo -3.45 -1.06 -0.09", "Mo -1.73 -4.09 -0.04", "Mo 1.72 -4.09 -0.04"]}, {"charge": 0, "method": "HSE06", "net_spin_μB": 1, "structure": "One Re lies 0.12 Å along the normal and 0.15 Å sideways from a site of Mo, with 5 Te at 2.63 (×2), 2.66 and 2.70 (×2) Å and 6 Mo at 3.19, 3.37, 3.41, 3.49 and 3.62 (×2) Å. A site of Te is empty, and around it Mo–Mo is 3.29 Å, against 3.51 Å in the perfect sheet. The two sites are 2.71 Å apart.", "largest_moments_μB": ["Mo 0.90", "Re 0.63", "Mo -0.47", "Mo -0.12", "Mo -0.05"], "Bader_charges_e": ["Re +0.06"], "one_electron_levels_in_the_gap_eV": {"HSE06": ["0.14: up, filled, 49% on Mo, 34% on Te, 17% on Re", "1.42: up, empty, 65% on Mo, 25% on Te, 10% on Re", "1.34: down, empty, 54% on Mo, 25% on Te, 21% on Re", "1.50: down, empty, 58% on Mo, 31% on Te, 10% on Re"], "r²SCAN+rVV10 with spin–orbit coupling": ["0.19: filled", "0.85: empty", "0.88: empty", "0.98: empty"]}, "nearest_atoms": ["Re -0.05 -0.97 -0.20", "Te 1.68 -1.92 1.63", "Te -1.64 -1.94 1.70", "Te -1.71 -2.09 -1.91", "Te 0.08 0.94 -2.02", "Mo -1.56 1.84 -0.13", "Te 1.77 -2.06 -1.85", "Mo 1.72 1.95 -0.18", "Te -1.63 3.86 1.70", "Mo -3.42 -1.05 -0.09", "Te 1.75 3.89 1.71", "Te -3.34 0.95 1.71", "Te 3.46 0.99 1.69", "Mo -1.68 -4.05 -0.05", "Mo 1.78 -4.08 -0.04", "Mo 3.55 -1.03 -0.08"]}, {"charge": -1, "method": "HSE06", "net_spin_μB": 2, "structure": "One Re lies 0.13 Å along the normal and 0.06 Å sideways from a site of Mo, with 5 Te at 2.65 (×3) and 2.67 (×2) Å and 6 Mo at 3.37 (×2) and 3.52 (×4) Å. A site of Te is empty, and around it Mo–Mo is 3.42 Å, against 3.51 Å in the perfect sheet. The two sites are 2.70 Å apart.", "largest_moments_μB": ["Mo 0.95", "Mo 0.95", "Re 0.55", "Mo -0.22", "Mo -0.15", "Mo -0.15"], "Bader_charges_e": ["Re +0.07"], "one_electron_levels_in_the_gap_eV": {"HSE06": ["0.34: up, filled, 46% on Mo, 30% on Te, 24% on Re", "0.37: up, filled, 63% on Mo, 31% on Te, 6% on Re", "0.13: down, filled, 48% on Mo, 28% on Te, 24% on Re"], "r²SCAN+rVV10 with spin–orbit coupling": ["0.36: filled", "0.46: filled"]}, "charge_correction_eV": 0.65, "nearest_atoms": ["Re 0.00 -0.98 -0.22", "Te 1.67 -1.91 1.65", "Te -1.67 -1.91 1.65", "Te 0.00 0.97 -2.00", "Te -1.76 -2.06 -1.88", "Te 1.76 -2.05 -1.88", "Mo -1.71 1.92 -0.17", "Mo 1.71 1.92 -0.17", "Te -1.70 3.89 1.69", "Te 1.70 3.89 1.69", "Te 3.42 0.98 1.70", "Te -3.41 0.98 1.70", "Mo -1.74 -4.05 -0.05", "Mo 1.74 -4.05 -0.05", "Mo -3.52 -1.04 -0.09", "Mo 3.52 -1.04 -0.09"], "next_states_found": [{"higher_by_eV": {"HSE06": 0.04}, "net_spin_μB": 0, "structure": "One Re lies 0.15 Å along the normal from a site of Mo, with 5 Te at 2.63 (×2), 2.65 and 2.67 (×2) Å and 6 Mo at 3.46 (×2) and 3.50 (×4) Å. A site of Te is empty, and around it Mo–Mo is 3.34 Å, against 3.51 Å in the perfect sheet. The two sites are 2.71 Å apart. Its moments are opposed (a broken-symmetry state), so this isn't a true gap between multiplets."}, {"higher_by_eV": {"HSE06": 0.2}, "net_spin_μB": 0, "structure": "One Re lies 0.11 Å along the normal and 0.38 Å sideways from a site of Mo, with 5 Te at 2.59, 2.63, 2.65, 2.72 and 2.74 Å and 4 Mo at 2.94, 3.19, 3.44 and 3.46 Å. A site of Te is empty, and around it Mo–Mo is 3.34 Å, against 3.51 Å in the perfect sheet. The two sites are 2.71 Å apart."}]}], "lowest_neutral_shapes_of_the_search": [{"method": "r²SCAN+rVV10, roughly, in the small cell", "above_the_lowest_eV": 0.0, "net_spin_μB": 1, "structure": "One Re lies 0.09 Å along the normal and 0.16 Å sideways from a site of Mo, with 5 Te at 2.65 (×2), 2.68 and 2.71 (×2) Å and 5 Mo at 3.18, 3.40, 3.43, 3.55 and 3.66 Å. A site of Te is empty, and around it Mo–Mo is 3.30 Å, against 3.54 Å in the perfect sheet. The two sites are 2.72 Å apart."}, {"method": "r²SCAN+rVV10, roughly, in the small cell", "above_the_lowest_eV": 0.1, "net_spin_μB": 1, "structure": "One Te lies 1.79 Å inwards and 0.08 Å sideways from a site of Te, with 1 Re at 2.54 Å and 2 Mo at 2.57 and 2.59 Å. One Re lies 0.56 Å sideways from a site of Mo, with 5 Te at 2.54 and 2.65 (×4) Å and 4 Mo at 3.09, 3.12 and 3.40 (×2) Å. A site of Te is empty, and around it Mo–Mo is 4.41 Å, against 3.54 Å in the perfect sheet. Of the host's atoms, these have drawn together: Mo–Mo from 3.54 to 3.11 Å, Mo–Mo from 3.54 to 3.15 Å and Mo–Mo from 3.54 to 3.19 Å."}, {"method": "r²SCAN+rVV10, roughly, in the small cell", "above_the_lowest_eV": 0.34, "net_spin_μB": 3, "structure": "One Te lies 1.79 Å inwards and 0.13 Å sideways from a site of Te, with 2 Mo at 2.57 and 2.62 Å and 1 Re at 2.60 Å. One Re lies 0.66 Å sideways from a site of Mo, with 5 Te at 2.60, 2.63 (×2) and 2.68 (×2) Å and 3 Mo at 2.97, 3.10 and 3.27 Å. A site of Te is empty, and around it Mo–Mo is 4.42 Å, against 3.54 Å in the perfect sheet. Of the host's atoms, these have drawn together: Mo–Mo from 3.54 to 3.08 Å and Mo–Mo from 3.54 to 3.15 Å."}], "run_times": ["r²SCAN+rVV10 single point in our DFT code (36 atoms): 14 s on 4 vCPUs (AMD EPYC).", "r²SCAN+rVV10 rough relaxations of the search, up to eight in turn, in our DFT code, 24 runs (35 atoms): 109 to 1,924 s each on 4 vCPUs (AMD EPYC, Intel Xeon).", "relaxations with a learned potential, and not DFT (35 atoms): 7 s on one shared H100.", "relaxations with the learned potential PET-MAD, and not DFT (35 atoms): 40 s on 16 vCPUs (Intel Xeon).", "r²SCAN+rVV10 single point in our DFT code, 6 runs (107 to 108 atoms): 43 to 233 s each on 16 vCPUs (AMD EPYC, Intel Xeon).", "r²SCAN+rVV10 relaxation in our DFT code, 19 runs (107 atoms): 120 to 874 s each on 16 vCPUs (AMD EPYC, Intel Xeon).", "HSE06 single point in our DFT code (108 atoms): 14 s on one H100.", "HSE06 relaxation in our DFT code, 16 runs (107 atoms): 14 to 40 s each on one H200.", "HSE06 search for a lower electronic state in our DFT code, 4 runs (107 atoms): 57 to 74 s each on one H200.", "r²SCAN+rVV10 search for a lower electronic state in our DFT code, 6 runs (107 atoms): 362 to 1,461 s each on 16 vCPUs (AMD EPYC, Intel Xeon).", "screened hybrid single point in our DFT code (108 atoms): 31 s on one H200.", "screened hybrid single point with a search for a lower electronic state in our DFT code, 4 runs (107 atoms): 49 to 162 s each on one H200.", "rev-vdW-DF2 single point in our DFT code (108 atoms): 26 s on 16 vCPUs (AMD EPYC).", "rev-vdW-DF2 relaxation with a search for a lower electronic state in our DFT code, 4 runs (107 atoms): 140 to 391 s each on 16 vCPUs (AMD EPYC, Intel Xeon).", "r²SCAN+rVV10 spin–orbit single point in our DFT code (108 atoms): 15 s on one H200.", "r²SCAN+rVV10 spin–orbit single point with a search for a lower electronic state in our DFT code, 4 runs (107 atoms): 22 to 65 s each on one H200.", "HSE06 search for a lower electronic state in our DFT code (107 atoms): 1,024 s on 32 vCPUs (AMD EPYC)."]}